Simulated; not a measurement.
{"formula": "Sr2Rh3PdAs4", "space_group": "P-4m2", "property": "electric field gradients and quadrupole couplings", "method": {"name": "r²SCAN", "program": "dft", "known_error": "In our tests on 74 crystals, 83 quadrupole couplings of various elements lay typically 10% from the measured ones, and within 25% four times in five, though small ones can be far off."}, "notes": ["The gradients are for atoms at rest. Vzz is the tensor's principal value of largest size. A coupling is the size of eQVzz/h, for the isotope's tabulated quadrupole moment Q (Stone, IAEA, INDC(NDS)-0833, 2021). A site's number counts its element's sites in the structure's order."], "caution": "Some of these results are doubtful; see the notes after them.", "values": {"sites": {"Sr": {"Vzz_1e21_V_per_m2": -0.37, "asymmetry": 0.69, "isotope": "87Sr", "quadrupole_coupling_size_MHz": 2.75, "highest_NQR_line_MHz": 0.439}, "Rh1": {"Vzz_1e21_V_per_m2": 0.01}, "Rh2": {"Vzz_1e21_V_per_m2": -3.08, "asymmetry": 0.08}, "Pd": {"Vzz_1e21_V_per_m2": null}, "As1": {"Vzz_1e21_V_per_m2": -10.5, "asymmetry": 0.0, "Vzz_axis": "along c", "isotope": "75As", "quadrupole_coupling_size_MHz": 79.0, "highest_NQR_line_MHz": 39.5}, "As2": {"Vzz_1e21_V_per_m2": -10.7, "asymmetry": 0.0, "Vzz_axis": "along c", "isotope": "75As", "quadrupole_coupling_size_MHz": 80.7, "highest_NQR_line_MHz": 40.3}, "As3": {"Vzz_1e21_V_per_m2": -1.26, "asymmetry": 0.65, "Vzz_axis": "at right angles to c", "isotope": "75As", "quadrupole_coupling_size_MHz": 9.48, "highest_NQR_line_MHz": 5.07}}}, "structure": {"cell": {"a": 4.411, "c": 9.808}, "sites": [["Sr", "2g", 0, 0.5, 0.2557], ["Rh", "1a", 0, 0, 0], ["Rh", "2g", 0, 0.5, 0.6143], ["Pd", "1b", 0.5, 0.5, 0], ["As", "1c", 0.5, 0.5, 0.5], ["As", "1d", 0, 0, 0.5], ["As", "2g", 0, 0.5, 0.8683]], "relaxed_in": "r²SCAN", "starting_structure": "a calculated one from the Alexandria database"}, "ground_state": {"method": "r²SCAN", "program": "dft", "energy_above_hull_meV_per_atom": 47, "magnetic_order": "none"}, "notes_on_the_results": {"notes": ["In 10²¹ V/m², Vzz comes out as +4.34 (asymmetry 0.00) at Pd. That isn't given as a value, since it's what is left of large parts that cancel, on which our codes have disagreed.", "At As3, a coarser mesh of k-points changes the gradient by 8%.", "By Löwdin's projections, As1's p orbital along the axis of Vzz holds 1.29 electrons, and the two across it 1.09 each on average; As2's p orbital along the axis of Vzz holds 1.29 electrons, and the two across it 1.09 each on average; As3's p orbital along the axis of Vzz holds 1.20 electrons, and the two across it 1.19 each on average. These counts move charge from anions to cations, so they compare only between sites with like neighbours, and to about 0.03 electron. In our tests an imbalance of under 0.2 electron followed the gradient poorly.", "At Sr, Rh1 and Rh2, a coarser mesh of k-points may change the gradient by up to a quarter, or by 0.04 × 10²¹ V/m² where it is small.", "At Rh1 the asymmetry comes out as 0.00. Only Vzz is given as a value, and it shows only that the gradient is near zero, since in a metal so small a one may be mostly the k-mesh's noise."]}, "run_times": {"this_property": ["r²SCAN single point with electric field gradients (10 atoms, 2,028 k-points): 31 s on 16 vCPUs (AMD EPYC).", "r²SCAN single point with electric field gradients (10 atoms, 968 k-points): 43 s on 4 vCPUs (AMD EPYC).", "r²SCAN single point (10 atoms, 486 k-points): 51 s on 4 vCPUs (AMD EPYC).", "Together these used 15 vCPU-minutes."]}}